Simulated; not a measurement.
{"subject": "A step of wet etching: the B–O bond of B(OH)F–OSi(OH)₃, attacked in water by water, helped by NH₃, with 3 further water molecules", "context": "The cluster is a free molecule that stands for one site of borosilicate glass, with no lattice to hold it. The etchant is met in ammonia and the SC-1 clean. Clusters and etchants are crossed systematically, so this needn't be a workable etch, and one step's rate isn't a film's etch rate.", "cluster_smiles": "O[Si](O)(O)[O:2][B:1](O)F", "etchant_smiles": "[OH2:3].N", "numbered_atoms": "1 is the centre, 2 leaves it, and 3 or an atom like it attacks. Protons on N, O, S and halogens are free to move, so the names are of the starting forms.", "total_charge": 0, "method": {"search": "A learned potential (OrbMol-v2), with a correction for the solvent that we fitted to DFT, searched at random for the complexes, intermediates and saddles, with protons passing directly or by way of the other molecules. It kept only paths on which the named etchant breaks the named bond, though a water may bind the centre too, and which leave the cluster's other bonds whole. So an attack by another of the molecules, on another bond or on a capping group may be faster. Most of that search ran on a quicker network that we taught to copy the potential, which then refined the lowest. All structures are closed shells, so no path by way of radicals, or of the solid's own electrons and holes, was searched.", "structures_and_vibrations": "B3LYP-D4 in PySCF, in a C-PCM continuum of water with SMD's radii (but at least 2 Å for metals), then converged the lowest candidates, followed each saddle downhill to both its ends by relaxations in short steps, and gave the vibrations, by differences of its forces. Its basis is def2-SVP on H to F, and def2-TZVP on heavier atoms without the main groups' f functions, with diffuse functions on N, chalcogens and halogens. Every structure, vibration and energy here is from DFT or beyond. ", "energies": "Final energies are single points by PySCF, in the def2-TZVPD basis with density fitting, in SMD's continuum of water at 25 °C, with SMD18's radii for Br and I and at least 2 Å for each metal. Elements past Kr have def2's scalar-relativistic core potentials, and there is no other relativity, no spin–orbit coupling and no counterpoise correction. The second continuum is C-PCM, with 1.2 times the van der Waals radii (1.32 Å for H, and at least 2.4 Å for metals) and no surface tensions. The values in a vacuum are on the same structures. There most ions with two or more negative charges don't bind their last electrons, which only the basis holds in. CCSD(T) is a composite estimate of its basis limit in a vacuum, with ωB97M-V's solvation energy added: Hartree–Fock in quadruple zeta, MP2's correlation extrapolated from triple and quadruple zeta (both by PySCF), and Psi4's DLPNO-CCSD(T) less its local MP2 in triple zeta, with its normal cut-offs, but for a tight one on pairs and looser ones on triples. The bases are jun-cc-pV(n+d)Z for H, B to F and Al to Cl, cc-pwCVnZ for the d block, and aug-cc-pwCVnZ less its highest diffuse shell for the heavier p block, with core potentials from Cu on. The d block's outer cores and the heavier p block's d shells are correlated, and other cores are frozen. On 14 small reactions of ours, the local approximation was 0.014 eV (0.6% of their mean size) from canonical CCSD(T) on average, and at most 0.04 eV (3%), and bound every complex a little too weakly.", "charges_and_bond_orders": "Charges, Wiberg's bond orders (both in intrinsic atomic orbitals) and frontier levels are ωB97M-V's in SMD. Atoms are numbered by their lines in that point's own structure, and angles are in degrees.", "free_energies": "A free energy adds to each method's energy the zero-point and thermal terms of a rigid rotor and harmonic oscillator, with Grimme's free-rotor entropy for soft modes, at 1 mol/L. Each state is the lowest arrangement that was found for it, with no symmetry number or entropy of conformers, so values are for one bond. Changes of conformer and of hydrogen bonds, the moves of protons away from an intermediate's centre or within the reactants' and products' complexes, and a metal's uptake of water are all taken to be fast.", "barriers_and_rates": "The barrier is the largest rise in free energy along the path, from the separate reactants, their complex, or any intermediate that is reached before that rise's top. B3LYP-D4, with estimated thermal terms, judges which minima off the path are so reached. But where such a minimum seemed deep enough to raise the barrier, and its way in lay within about 30 kJ/mol of that top, ωB97M-V at 25 °C settles it for all methods. Every method's barrier is along the path that is lowest by ωB97M-V, which needn't be its own lowest. Rates are Eyring's, with no tunnelling or recrossing. The continuum is that of pure water at 25 °C at every temperature, which is a rough stand-in for a hot or concentrated bath, and its own entropy is counted in the energy. Bringing molecules together costs a gas's entropy here, so a barrier from the separate reactants probably grows too fast with temperature, by roughly 15 kJ/mol in 100 K, and these rates give no reliable activation energy."}, "known_errors": "These calculations missed their check against measurements, in every method. On 31 measured rates of molecules in water, ωB97M-V's barriers are 13 kJ/mol (17%) off on average, which is over a hundredfold in rate. It orders 49 of 53 clearly different pairs of molecules' rates rightly, but its differences are about as far off as the measured ones are large. Against 19 etch rates of Si, Ge and their compounds, each taken as one site's barrier, it's 27 kJ/mol (30%) off, and orders only 16 of 21 clear pairs rightly, so it doesn't predict selectivities. Its 22 activation energies are 30 kJ/mol (51%) too low on average. No molecule tested an oxidation, fluoride's attack on Si, or any bond of Si or Ge but Si–O, and nothing tested HfO₂, ZrO₂, a low-k film or any III–V compound but AlN. For four reactions of fluoroborates, ωB97M-V's barriers are 16 kJ/mol (17%) off on average. Water's own path also runs in such a bath, so a barrier above water's doesn't mean that this etchant slows the step. In our own tests, three new searches in place of the one, with an earlier and less thorough way of following them up, moved 102 barriers by 4 kJ/mol (6%) on average, 13 of them by over 10, and by at most 26. Converging and vibrating the structures again in a triple-zeta basis on every atom moved 21 smaller cases' barriers by 1.2 kJ/mol (1.4%) on average, and by at most 4. The forces leave out the grid's response. Adding it, on a finer grid, moved 34 structures' free energies by 0.3 kJ/mol on average (0.4% of a typical barrier), and by at most 3.", "separate_reactants": {"about": "The zero of every level is the cluster alone at 1 mol/L, and the etchant together with its waters at 1 mol/L, each in the continuum.", "cluster": {"centre": "B2", "centre's_charge": 1.08, "centre's_neighbours": [{"atoms": "B2–O4", "group": "O(Si), which leaves", "length_ang": 1.362, "bond_order": 0.97, "charge": -0.88, "hydrogen_bonds_accepted": 0}, {"atoms": "B2–O1", "group": "OH", "length_ang": 1.352, "bond_order": 1.04, "charge": -0.75, "hydrogen_bonds_accepted": 0, "angle_from_the_leaving_atom": 126}, {"atoms": "B2–F3", "group": "F", "length_ang": 1.349, "bond_order": 0.84, "charge": -0.45, "hydrogen_bonds_accepted": 0, "angle_from_the_leaving_atom": 117}], "highest_filled_eV": -11.726, "lowest_empty_eV": 0.464}, "etchant_with_its_waters": {"molecules": "NH₃ + 4 H₂O", "highest_filled_eV": -10.638, "imaginary_modes_counted_as_real_per_cm": ["34i"]}}, "mechanism": "associative: the centre takes a new group, and the bond breaks afterwards", "lowest_path_found": [{"point": "the reactants' complex", "molecules": "BSiH₃O₅F⁻ + NH₄⁺ + 4 H₂O", "free_energy_at_25_C_kJ_per_mol": {"ωB97M-V": 18.8, "PBE0-D3(BJ)": 9.2, "r²SCAN-D4": 5.5, "LC-ωPBE-D3(BJ)": 18.4, "ωB97M-V in C-PCM": 22.6}, "energy_without_thermal_terms_by_ωB97M-V_kJ_per_mol": -59.9, "centre": "B6", "centre's_charge": 1.04, "centre's_neighbours": [{"atoms": "B6–O5", "group": "O(Si), which leaves", "length_ang": 1.356, "bond_order": 0.99, "charge": -0.88, "hydrogen_bonds_accepted": 1}, {"atoms": "B6–O7", "group": "OH", "length_ang": 1.347, "bond_order": 1.08, "charge": -0.76, "hydrogen_bonds_accepted": 0, "angle_from_the_leaving_atom": 128}, {"atoms": "B6–F8", "group": "F", "length_ang": 1.363, "bond_order": 0.82, "charge": -0.46, "hydrogen_bonds_accepted": 0, "angle_from_the_leaving_atom": 116}], "imaginary_modes_counted_as_real_per_cm": ["20i"]}, {"point": "saddle 1", "what": "Between the two ends of its descents, B6–O13 forms.", "unstable_mode_per_cm": "212i", "that_mode_mostly_changes": ["B6–O13"], "free_energy_at_25_C_kJ_per_mol": {"ωB97M-V": 23.6, "PBE0-D3(BJ)": 19.6, "r²SCAN-D4": 12.7, "LC-ωPBE-D3(BJ)": 23.5, "ωB97M-V in C-PCM": 29.1}, "energy_without_thermal_terms_by_ωB97M-V_kJ_per_mol": -53.4, "centre": "B6", "centre's_charge": 0.98, "centre's_neighbours": [{"atoms": "B6–O5", "group": "O(Si), which leaves", "length_ang": 1.385, "bond_order": 0.94, "charge": -0.9, "hydrogen_bonds_accepted": 0}, {"atoms": "B6–O7", "group": "OH", "length_ang": 1.383, "bond_order": 0.96, "charge": -0.8, "hydrogen_bonds_accepted": 0, "angle_from_the_leaving_atom": 122}, {"atoms": "B6–F8", "group": "F", "length_ang": 1.378, "bond_order": 0.78, "charge": -0.48, "hydrogen_bonds_accepted": 0, "angle_from_the_leaving_atom": 116}, {"atoms": "B6–O13", "group": "OH₂", "length_ang": 2.021, "bond_order": 0.27, "charge": -0.7, "hydrogen_bonds_accepted": 0, "angle_from_the_leaving_atom": 99}]}, {"point": "intermediate 1", "what": "an adduct", "molecules": "BSiH₅O₆F⁻ + NH₄⁺ + 3 H₂O", "free_energy_at_25_C_kJ_per_mol": {"ωB97M-V": 6.7, "PBE0-D3(BJ)": -2.0, "r²SCAN-D4": -8.4, "LC-ωPBE-D3(BJ)": -0.4, "ωB97M-V in C-PCM": 11.3}, "energy_without_thermal_terms_by_ωB97M-V_kJ_per_mol": -75.7, "centre": "B6", "centre's_charge": 0.96, "centre's_neighbours": [{"atoms": "B6–O5", "group": "O(Si), which leaves", "length_ang": 1.435, "bond_order": 0.84, "charge": -0.92, "hydrogen_bonds_accepted": 0}, {"atoms": "B6–O7", "group": "OH", "length_ang": 1.445, "bond_order": 0.81, "charge": -0.77, "hydrogen_bonds_accepted": 1, "angle_from_the_leaving_atom": 111}, {"atoms": "B6–F8", "group": "F", "length_ang": 1.418, "bond_order": 0.72, "charge": -0.52, "hydrogen_bonds_accepted": 0, "angle_from_the_leaving_atom": 111}, {"atoms": "B6–O13", "group": "OH₂", "length_ang": 1.566, "bond_order": 0.58, "charge": -0.65, "hydrogen_bonds_accepted": 0, "angle_from_the_leaving_atom": 109}]}, {"point": "saddle 2", "what": "Between the two ends of its descents, H27 moves from O13 to O3.", "unstable_mode_per_cm": "574i", "that_mode_mostly_changes": ["O3–H27", "O13–H27"], "free_energy_at_25_C_kJ_per_mol": {"ωB97M-V": 0.1, "PBE0-D3(BJ)": -9.2, "r²SCAN-D4": -16.2, "LC-ωPBE-D3(BJ)": -8.1, "ωB97M-V in C-PCM": 4.1}, "energy_without_thermal_terms_by_ωB97M-V_kJ_per_mol": -75.7, "note": "By ωB97M-V, with the thermal terms, it lies under a neighbouring minimum, and so is no barrier from that side.", "centre": "B6", "centre's_charge": 0.96, "centre's_neighbours": [{"atoms": "B6–O5", "group": "O(Si), which leaves", "length_ang": 1.449, "bond_order": 0.81, "charge": -0.92, "hydrogen_bonds_accepted": 0}, {"atoms": "B6–O7", "group": "OH", "length_ang": 1.451, "bond_order": 0.8, "charge": -0.77, "hydrogen_bonds_accepted": 1, "angle_from_the_leaving_atom": 110}, {"atoms": "B6–F8", "group": "F", "length_ang": 1.424, "bond_order": 0.72, "charge": -0.52, "hydrogen_bonds_accepted": 0, "angle_from_the_leaving_atom": 110}, {"atoms": "B6–O13", "group": "OH₂", "length_ang": 1.535, "bond_order": 0.63, "charge": -0.69, "hydrogen_bonds_accepted": 0, "angle_from_the_leaving_atom": 110}], "other_changing_bonds": [{"atoms": "O3–H27", "length_ang": 1.298, "bond_order": 0.34}, {"atoms": "O13–H27", "length_ang": 1.146, "bond_order": 0.48}]}, {"point": "intermediate 2", "what": "an adduct", "molecules": "BSiH₅O₆F⁻ + NH₄⁺ + 3 H₂O", "free_energy_at_25_C_kJ_per_mol": {"ωB97M-V": -30.3, "PBE0-D3(BJ)": -34.9, "r²SCAN-D4": -37.8, "LC-ωPBE-D3(BJ)": -35.2, "ωB97M-V in C-PCM": -27.4}, "energy_without_thermal_terms_by_ωB97M-V_kJ_per_mol": -114.2, "centre": "B6", "centre's_charge": 0.94, "centre's_neighbours": [{"atoms": "B6–O5", "group": "O(Si), which leaves", "length_ang": 1.453, "bond_order": 0.78, "charge": -0.91, "hydrogen_bonds_accepted": 0}, {"atoms": "B6–O7", "group": "OH", "length_ang": 1.474, "bond_order": 0.75, "charge": -0.75, "hydrogen_bonds_accepted": 2, "angle_from_the_leaving_atom": 110}, {"atoms": "B6–F8", "group": "F", "length_ang": 1.445, "bond_order": 0.69, "charge": -0.54, "hydrogen_bonds_accepted": 0, "angle_from_the_leaving_atom": 107}, {"atoms": "B6–O12", "group": "OH", "length_ang": 1.47, "bond_order": 0.77, "charge": -0.78, "hydrogen_bonds_accepted": 1, "angle_from_the_leaving_atom": 113}]}, {"point": "saddle 3", "what": "Between the two ends of its descents, B6–O5 breaks.", "unstable_mode_per_cm": "117i", "that_mode_mostly_changes": ["O5–B6"], "free_energy_at_25_C_kJ_per_mol": {"ωB97M-V": 23.8, "PBE0-D3(BJ)": 21.4, "r²SCAN-D4": 10.4, "LC-ωPBE-D3(BJ)": 23.9, "ωB97M-V in C-PCM": 30.6}, "energy_without_thermal_terms_by_ωB97M-V_kJ_per_mol": -49.3, "centre": "B6", "centre's_charge": 1.0, "centre's_neighbours": [{"atoms": "B6–O5", "group": "O(Si), which leaves", "length_ang": 2.27, "bond_order": 0.17, "charge": -1.01, "hydrogen_bonds_accepted": 2}, {"atoms": "B6–O7", "group": "OH", "length_ang": 1.372, "bond_order": 0.98, "charge": -0.75, "hydrogen_bonds_accepted": 0, "angle_from_the_leaving_atom": 100}, {"atoms": "B6–F8", "group": "F", "length_ang": 1.365, "bond_order": 0.81, "charge": -0.46, "hydrogen_bonds_accepted": 0, "angle_from_the_leaving_atom": 91}, {"atoms": "B6–O11", "group": "OH", "length_ang": 1.371, "bond_order": 0.98, "charge": -0.76, "hydrogen_bonds_accepted": 1, "angle_from_the_leaving_atom": 98}], "other_imaginary_modes_counted_as_real_per_cm": ["24i"]}, {"point": "the products' complex", "molecules": "SiH₃O₄⁻ + BH₂O₂F + NH₄⁺ + 3 H₂O", "free_energy_at_25_C_kJ_per_mol": {"ωB97M-V": 2.1, "PBE0-D3(BJ)": -10.4, "r²SCAN-D4": -14.6, "LC-ωPBE-D3(BJ)": -2.5, "ωB97M-V in C-PCM": 7.0}, "energy_without_thermal_terms_by_ωB97M-V_kJ_per_mol": -65.7, "centre": "B6", "centre's_charge": 1.05, "centre's_neighbours": [{"atoms": "B6–O5", "group": "OH(Si), which leaves", "length_ang": 4.941, "bond_order": 0, "charge": -0.95, "hydrogen_bonds_accepted": 0}, {"atoms": "B6–O7", "group": "OH", "length_ang": 1.352, "bond_order": 1.05, "charge": -0.77, "hydrogen_bonds_accepted": 0}, {"atoms": "B6–F8", "group": "F", "length_ang": 1.365, "bond_order": 0.81, "charge": -0.47, "hydrogen_bonds_accepted": 0}, {"atoms": "B6–O9", "group": "OH", "length_ang": 1.351, "bond_order": 1.04, "charge": -0.76, "hydrogen_bonds_accepted": 1}], "imaginary_modes_counted_as_real_per_cm": ["69i", "12i"]}], "barrier": {"at_25_C_kJ_per_mol": {"ωB97M-V": 54.1, "PBE0-D3(BJ)": 56.4, "r²SCAN-D4": 48.2, "LC-ωPBE-D3(BJ)": 59.2, "ωB97M-V in C-PCM": 58.0}, "range_over_the_methods_kJ_per_mol": 11.0, "that_range_as_percent_of_ωB97M-V's_barrier": 20, "by_ωB97M-V_it_runs": "from intermediate 2 to saddle 3", "its_parts_by_ωB97M-V_kJ_per_mol": {"energy_in_a_vacuum": 65.7, "the_continuum": -0.9, "zero_point_energy": -7.0, "thermal_enthalpy": 1.5, "minus_T_times_entropy": -5.2}, "the_same_rise_by_the_structures'_B3LYP-D4_kJ_per_mol": 55.1}, "rates": [{"celsius": 25, "barrier_by_ωB97M-V_kJ_per_mol": 54.1, "log10_of_the_rate_per_second_with_1_mol_per_L_of_etchant": {"ωB97M-V": 3.3, "PBE0-D3(BJ)": 2.9, "r²SCAN-D4": 4.4, "LC-ωPBE-D3(BJ)": 2.4, "ωB97M-V in C-PCM": 2.6}, "log10_of_the_dilute_rate_constant_from_the_separate_reactants_by_ωB97M-V_L_per_mol_s": 8.6}, {"celsius": 80, "barrier_by_ωB97M-V_kJ_per_mol": 53.7, "log10_of_the_rate_per_second_with_1_mol_per_L_of_etchant": {"ωB97M-V": 4.9, "PBE0-D3(BJ)": 4.6, "r²SCAN-D4": 5.8, "LC-ωPBE-D3(BJ)": 4.2, "ωB97M-V in C-PCM": 4.3}}], "net_reaction": {"about": "That bond's reaction with the neutral reagent, between separate molecules in the continuum with no explicit water, each at 1 mol/L but for water, which is pure. Against eight measured equilibria, ωB97M-V's net reactions are 28 kJ/mol (109%) too favourable for the four in which HF replaces a borate's OH, and 6 (47%) off on average for the rest.", "smiles": "O + OB(F)O[Si](O)(O)O >> OB(O)F + O[Si](O)(O)O", "free_energy_at_25_C_kJ_per_mol": {"ωB97M-V": -10.8, "PBE0-D3(BJ)": -11.1, "r²SCAN-D4": -11.1, "LC-ωPBE-D3(BJ)": -11.0, "CCSD(T)": -9.3, "ωB97M-V in C-PCM": -7.7}, "energy_without_thermal_terms_by_ωB97M-V_kJ_per_mol": 4.3}, "other_saddles_or_held_points": {"about": "These are the structures' own B3LYP-D4 energies, with no thermal terms, above the reactants' complex. None is on the paths above.", "list": [{"between": ["intermediate 2", "an adduct"], "is_a_saddle": true, "energy_kJ_per_mol": 14.4, "changing_bonds_ang": ["O–H 1.18", "O–H 1.25"]}, {"between": ["the reactants' complex", "intermediate 2"], "is_a_saddle": true, "energy_kJ_per_mol": 21.0, "changing_bonds_ang": ["B–O 2.06"]}, {"between": ["the products' complex", "an adduct"], "is_a_saddle": true, "energy_kJ_per_mol": 27.8, "changing_bonds_ang": ["O–B 2.00"]}, {"between": ["intermediate 2", "an adduct"], "is_a_saddle": true, "energy_kJ_per_mol": 36.3, "changing_bonds_ang": ["O–H 1.25", "O–H 1.17"]}]}, "starts_in_the_search": 10173, "series": ["B–OSi(OH)₃, with OH or F on the centre, in which what changes is the number of F groups on the centre", "B(OH)F–OSi(OH)₃ with each etchant"], "structures_ang": {"the separate cluster": ["O 2.214 0.221 0.915", "B 1.408 1.236 0.529", "F 1.891 2.487 0.670", "O 0.155 1.106 0.010", "Si -0.837 -0.156 -0.343", "O -2.262 -0.012 0.423", "O 0.053 -1.451 0.114", "O -1.266 -0.151 -1.909", "H 1.799 -0.653 0.785", "H -2.289 -0.008 1.391", "H -0.277 -2.356 0.008", "H -0.589 -0.264 -2.593"], "the reactants' complex": ["O -3.522 0.058 0.134", "Si -1.920 -0.138 -0.221", "O -1.162 1.250 -0.186", "O -1.851 -0.945 -1.652", "O -1.328 -1.230 0.905", "B -1.176 -1.402 2.241", "O -0.702 -0.516 3.139", "F -1.509 -2.628 2.737", "O 0.847 1.621 -1.815", "N 2.319 0.646 0.426", "O 0.702 -0.930 -2.686", "O 1.434 -1.984 -0.227", "O 0.168 1.688 1.964", "H -4.078 -0.735 0.153", "H -0.396 1.613 1.114", "H -0.973 -1.006 -2.095", "H -0.390 0.353 2.754", "H 0.738 2.422 -2.348", "H 0.025 1.544 -1.228", "H 2.088 -0.365 0.297", "H 2.085 1.137 -0.459", "H 3.308 0.766 0.659", "H 0.854 0.041 -2.553", "H 0.938 -1.130 -3.604", "H 1.243 -1.733 -1.159", "H 0.556 -2.005 0.192", "H -0.012 2.557 2.353", "H 1.713 1.051 1.168"], "saddle 1": ["O -2.211 -0.705 -1.113", "Si -0.646 -0.802 -0.627", "O 0.156 0.583 -0.626", "O -0.029 -1.956 -1.627", "O -0.626 -1.415 0.925", "B 0.112 -0.970 2.010", "O 0.684 0.289 2.034", "F -0.257 -1.468 3.240", "O 2.604 -2.072 -0.755", "N -1.233 2.812 -0.363", "O 2.714 0.573 -1.240", "O -3.679 1.320 0.089", "O 1.720 -2.180 1.819", "H -2.771 -0.016 -0.688", "H 2.108 -2.151 0.905", "H 0.917 -2.162 -1.456", "H 0.661 0.647 1.113", "H 3.353 -2.612 -1.051", "H 2.819 -1.129 -0.989", "H -1.229 3.391 -1.208", "H -0.614 1.933 -0.495", "H -2.198 2.487 -0.170", "H 2.813 0.807 -2.175", "H 1.725 0.628 -1.053", "H -4.518 1.544 -0.344", "H -3.914 1.137 1.012", "H 2.434 -1.888 2.406", "H -0.896 3.373 0.426"], "intermediate 1": ["O -2.226 -0.316 -1.565", "Si -0.658 -0.737 -1.286", "O 0.292 0.517 -0.930", "O -0.271 -1.516 -2.686", "O -0.559 -1.788 -0.023", "B -0.167 -1.501 1.327", "O -1.276 -0.982 2.095", "F 0.428 -2.632 1.943", "O 2.863 0.275 -1.649", "N -1.045 2.681 -0.087", "O -2.948 0.773 0.880", "O 3.305 -1.283 0.538", "O 0.962 -0.417 1.314", "H -2.673 0.078 -0.782", "H 1.878 -0.812 1.141", "H 0.643 -1.821 -2.785", "H -1.022 -0.761 3.003", "H 1.889 0.399 -1.461", "H 2.903 -0.171 -2.509", "H -0.442 1.889 -0.483", "H -1.860 2.236 0.377", "H -1.368 3.299 -0.839", "H -2.407 0.142 1.423", "H -3.839 0.768 1.261", "H 4.064 -0.944 1.036", "H 3.274 -0.747 -0.299", "H 0.774 0.141 0.452", "H -0.514 3.232 0.594"], "saddle 2": ["O -2.211 -0.284 -1.588", "Si -0.669 -0.760 -1.280", "O 0.311 0.475 -0.881", "O -0.260 -1.515 -2.682", "O -0.604 -1.798 -0.013", "B -0.170 -1.488 1.334", "O -1.287 -0.991 2.116", "F 0.428 -2.630 1.938", "O 2.895 0.268 -1.685", "N -1.053 2.684 -0.054", "O -2.937 0.760 0.875", "O 3.334 -1.273 0.543", "O 0.920 -0.407 1.292", "H -2.667 0.098 -0.803", "H 1.832 -0.793 1.149", "H 0.644 -1.853 -2.762", "H -1.014 -0.724 3.006", "H 1.928 0.387 -1.490", "H 2.928 -0.198 -2.534", "H -0.437 1.917 -0.451", "H -1.865 2.214 0.394", "H -1.378 3.305 -0.802", "H -2.401 0.128 1.424", "H -3.826 0.771 1.259", "H 4.087 -0.921 1.041", "H 3.302 -0.744 -0.295", "H 0.712 0.141 0.307", "H -0.537 3.233 0.640"], "intermediate 2": ["O 1.017 1.599 1.052", "Si 1.662 0.888 -0.283", "O 2.226 -0.595 0.117", "O 2.966 1.818 -0.663", "O 0.615 0.859 -1.499", "B -0.651 0.311 -1.953", "O -1.659 0.426 -0.884", "F -1.070 1.097 -3.091", "O 0.366 0.070 3.223", "N -1.289 -1.291 1.354", "O -1.424 2.615 0.667", "O -0.560 -1.097 -2.367", "O 0.486 -2.611 -0.427", "H 0.151 2.080 0.937", "H 1.642 -1.380 -0.041", "H 3.546 1.508 -1.373", "H -2.159 -1.677 1.731", "H 0.715 0.642 2.497", "H -2.539 0.186 -1.210", "H -0.732 -0.842 2.116", "H -0.724 -2.040 0.915", "H -1.497 -0.595 0.603", "H -1.463 3.427 0.140", "H -1.633 1.879 0.035", "H 0.079 -2.155 -1.218", "H 0.002 -1.186 -3.150", "H 0.807 -3.471 -0.737", "H 1.121 -0.465 3.509"], "saddle 3": ["O -0.258 -0.582 2.997", "Si 0.027 -0.850 1.389", "O 1.633 -1.221 1.187", "O -0.850 -2.192 1.003", "O -0.358 0.464 0.567", "B 1.295 1.570 -0.527", "O 1.822 2.286 0.518", "F 0.387 2.249 -1.287", "O 0.328 -0.963 -2.676", "N -1.247 2.620 1.706", "O 1.938 0.473 -1.039", "O -1.867 0.114 -1.563", "O -0.021 -3.349 -1.333", "H -0.607 2.915 2.451", "H 2.022 -0.750 0.422", "H -0.574 -2.655 0.173", "H 2.521 1.810 0.990", "H -0.548 -0.570 -2.404", "H 0.366 -0.908 -3.643", "H -0.884 1.692 1.243", "H -1.297 3.367 1.006", "H -2.180 2.483 2.109", "H 1.413 -0.009 -1.730", "H -0.203 -1.340 3.597", "H -2.527 -0.562 -1.349", "H -1.344 0.252 -0.713", "H 0.178 -2.557 -1.888", "H 0.834 -3.789 -1.205"], "the products' complex": ["O -2.727 0.279 -0.878", "Si -1.184 0.446 -1.425", "O -1.209 -0.052 -3.007", "O -0.121 -0.373 -0.542", "O -0.856 2.055 -1.487", "B 0.780 0.154 2.771", "O 2.033 0.457 2.362", "F 0.563 0.224 4.116", "O -0.281 -0.214 2.019", "N 0.130 -2.992 -0.501", "O 1.799 2.729 -1.637", "O 2.348 0.398 -0.301", "O -2.989 0.349 1.858", "H -2.863 0.327 0.100", "H -1.372 -0.993 -3.170", "H -0.742 -3.430 -0.184", "H 2.186 0.416 1.379", "H -0.167 -0.259 1.006", "H -2.047 0.190 2.093", "H 0.091 2.333 -1.555", "H 0.879 -3.237 0.156", "H 0.368 -3.364 -1.427", "H 2.023 3.493 -1.084", "H 2.147 1.944 -1.149", "H 1.418 0.046 -0.486", "H 2.967 -0.253 -0.665", "H -3.184 1.240 2.185", "H 0.011 -1.913 -0.545"]}, "run_times": ["search by a learned potential (OrbMol-v2) plus a model of solvation (28 atoms): 757 s on 32 vCPUs (AMD EPYC).", "convergence of saddles, with the descents to their ends, by B3LYP-D4 in C-PCM water, in PySCF, 8 runs (28 atoms): 385 to 1,021 s each on 8 vCPUs (AMD EPYC, Intel Xeon).", "relaxation of the lowest candidates by B3LYP-D4 in C-PCM water, in PySCF, 4 runs (28 atoms): 507 to 870 s each on 8 vCPUs (AMD EPYC, Intel Xeon).", "vibrations by B3LYP-D4 in C-PCM water, in PySCF, 7 runs (28 atoms): 854 to 1,250 s each on 16 vCPUs (AMD EPYC, Intel Xeon).", "def2-TZVPD single points in PySCF, in four functionals in SMD water, and in ωB97M-V also in C-PCM and a vacuum, 10 runs (28 atoms): 618 to 1,125 s each on 8 vCPUs (AMD EPYC, Intel Xeon).", "search by a learned potential (OrbMol-v2) plus a model of solvation, 2 runs (12 to 16 atoms): 67 to 433 s each on 16 vCPUs (AMD EPYC).", "relaxation of the lowest candidates by B3LYP-D4 in C-PCM water, in PySCF, 5 runs (3 to 16 atoms): 17 to 188 s each on 4 vCPUs (AMD EPYC).", "vibrations by B3LYP-D4 in C-PCM water, in PySCF, 5 runs (3 to 16 atoms): 7 to 267 s each on 4 vCPUs (AMD EPYC).", "search by a learned potential (OrbMol-v2) plus a model of solvation, 3 runs (3 to 9 atoms): 10 to 208 s each on 4 vCPUs (AMD EPYC).", "def2-TZVPD single points in PySCF, in four functionals in SMD water, and in ωB97M-V also in C-PCM and a vacuum, 5 runs (3 to 16 atoms): 18 to 171 s each on 4 vCPUs (AMD EPYC, Intel Xeon)."]}